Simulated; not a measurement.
{"formula": "BaSrMg2In2", "space_group": "P-3m1", "property": "relaxed structure and formation energy", "method": {"name": "r²SCAN", "program": "dft", "known_error": "On alloys and other crystals with few anions or none in our tests, it missed measured formation enthalpies by 0.05 eV per atom and volumes by 1.5% on average. Its competing phases and elements may have used any of our builds. Put on one zero, their energies agreed within 0.13 meV per atom in nine of ten, but about one magnetic run in fifty ended in another state."}, "notes": ["A learned potential took the relaxation's first steps, and DFT finished it. No distortion of lower symmetry was looked for, except any that an order of spins or orbitals brings, so the crystal may be unstable against one.", "The hull is built from a list of measured and predicted phases of these elements, in the same method. Most of those were relaxed by a learned potential and then loosely by DFT, which in a few left the potential's cell as it was.", "The states at the Fermi level are averaged over about 0.1 eV.", "Our list of phases has no other structure of this formula, so none was compared."], "values": {"formation_energy_eV_per_atom": -0.399, "energy_above_hull_meV_per_atom": 35, "cohesive_energy_eV_per_atom": 2.41, "band_gap_eV": 0.0, "states_at_fermi_level_per_eV_per_atom": 0.45, "unenhanced_sommerfeld_coefficient_mJ_per_K2_per_mol_of_atoms": 1.05, "density_g_per_cm3": 4.23, "volume_Å3_per_atom": 32.95, "magnetic_order": "none", "dimensions_of_bonding": 3, "is_polar": false, "nearest_neighbours_Å": {"Mg–In": 3.01, "Sr–Mg": 3.44, "Ba–In": 3.86}, "neighbours": {"Ba": "6 In at 3.86 Å, 6 Mg at 3.93 Å and 2 Sr at 4.21 Å", "Sr": "6 Mg at 3.44 Å, 6 In at 3.50 Å and 2 Ba at 4.21 Å", "Mg": "4 In (3 at 3.01 and 1 at 3.46 Å), 3 Sr at 3.44 Å and 3 Ba at 3.93 Å", "In": "4 Mg (3 at 3.01 and 1 at 3.46 Å), 3 Sr at 3.50 Å and 3 Ba at 3.86 Å"}, "lowest_mixture_of_other_formulas": [{"formula": "BaMgIn", "space_group": "P4/nmm", "share_of_atoms": 0.5, "formation_energy_eV_per_atom": -0.439, "structure_is_from": "Alexandria"}, {"formula": "SrMgIn", "space_group": "P4/nmm", "share_of_atoms": 0.5, "formation_energy_eV_per_atom": -0.428, "structure_is_by_analogy": true}], "energy_above_that_mixture_meV_per_atom": 35}, "structure": {"cell": {"a": 5.208, "c": 8.417}, "sites": [["Ba", "1a", 0, 0, 0], ["Sr", "1b", 0, 0, 0.5], ["Mg", "2d", "1/3", "2/3", 0.3015], ["In", "2d", "1/3", "2/3", 0.7126]], "relaxed_in": "r²SCAN", "before_relaxation": {"source": "a calculated one from the Alexandria database", "space_group": "P-3m1", "cell": {"a": 5.23, "c": 8.397}, "sites": [["Ba", "1a", 0, 0, 0], ["Sr", "1b", 0, 0, 0.5], ["Mg", "2d", "1/3", "2/3", 0.2952], ["In", "2d", "1/3", "2/3", 0.7139]]}}, "notes_on_the_results": {"notes": ["The formation energy is relative to bcc Ba, fcc Sr (ferromagnetic in r²SCAN, unlike the real metal; the moments lower that metal by about 8 meV per Sr atom), hcp Mg and tetragonal In.", "No moments survive from a start with parallel spins."]}, "run_times": {"relaxation_and_ground_state": ["The learned potential PET-MAD, first guess at the structure, which DFT may not use (6 atoms): 15 s on 4 vCPUs (AMD EPYC).", "r²SCAN single point, 4 runs (6 atoms): from 7 s (240 k-points, light settings) to 12 s (450 k-points) on 4 vCPUs (AMD EPYC), summing to 38 s.", "r²SCAN relaxation (6 atoms, 240 k-points, 5 steps): 15 s on 4 vCPUs (AMD EPYC).", "r²SCAN single point with band energies (6 atoms, 288 k-points, bands at 173 k-points): 10 s on 16 vCPUs (AMD EPYC).", "Together these used 7.2 vCPU-minutes."]}}